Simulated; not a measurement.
{"formula": "AuInO2", "space_group": "R-3m", "property": "relaxed structure and formation energy", "method": {"name": "r²SCAN", "program": "dft", "known_error": "On oxides and halides in our tests, it missed measured formation enthalpies by 0.07 eV per atom and volumes by 1% on average. Its competing phases and elements may have used any of our builds. Put on one zero, their energies agreed within 0.13 meV per atom in nine of ten, but about one magnetic run in fifty ended in another state."}, "notes": ["A learned potential took the relaxation's first steps, and DFT finished it. No distortion of lower symmetry was looked for, except any that an order of spins or orbitals brings, so the crystal may be unstable against one.", "The values with spin–orbit coupling rest on a further run, with no atom moved. All the others leave it out.", "The hull is built from a list of measured and predicted phases of these elements, in the same method. Most of those were relaxed by a learned potential and then loosely by DFT, which in a few left the potential's cell as it was.", "In our tests the cohesive energies of 22 transition metals missed by 0.4 eV per atom on average, and a compound carries its elements' errors in proportion.", "The formation energy is relative to fcc Au, tetragonal In and O₂ molecules.", "The gap of an oxide of Zn, Cd, In or tetravalent Sn in r²SCAN is often half the real one."], "caution": "Some of these results are doubtful; see the notes after them.", "values": {"formation_energy_eV_per_atom": -1.17, "energy_above_hull_meV_per_atom": 26, "cohesive_energy_eV_per_atom": 4.05, "band_gap_eV": 0.27, "gap_is_direct": false, "least_direct_gap_eV": 1.38, "density_g_per_cm3": 9.67, "volume_Å3_per_atom": 14.75, "magnetic_order": "none", "formation_energy_with_spin_orbit_eV_per_atom": -1.16, "band_gap_with_spin_orbit_eV": 0.2, "least_direct_gap_with_spin_orbit_eV": 1.18, "dimensions_of_bonding": 3, "is_polar": false, "nearest_neighbours_Å": {"Au–O": 2.05, "In–O": 2.18}, "neighbours": {"Au": "2 O at 2.05 Å (180° apart)", "In": "6 O at 2.18 Å [InO₆ octahedron, angles 81 to 99°]", "O": "1 Au at 2.05 Å and 3 In at 2.18 Å"}, "shortest_distances_of_other_pairs_Å": {"Au–Au": 3.32, "In–In": 3.32, "Au–In": 3.64}, "lowest_mixture_of_other_formulas": [{"formula": "In2O3", "space_group": "Ia-3", "share_of_atoms": 0.556, "formation_energy_eV_per_atom": -1.851, "structure_is_from": "the Materials Project"}, {"formula": "Au3InO6", "space_group": "C2/m", "share_of_atoms": 0.278, "formation_energy_eV_per_atom": -0.602, "structure_is_from": "our own calculations"}, {"formula": "Au", "share_of_atoms": 0.167}], "energy_above_that_mixture_meV_per_atom": 26}, "structure": {"cell": {"a": 3.32, "c": 18.549}, "sites": [["Au", "3a", 0, 0, 0], ["In", "3b", 0, 0, 0.5], ["O", "6c", 0, 0, 0.1105]], "relaxed_in": "r²SCAN", "before_relaxation": {"source": "a calculated one from the Open Quantum Materials Database", "space_group": "R-3m", "cell": {"a": 3.338, "c": 18.733}, "sites": [["Au", "3a", 0, 0, 0], ["In", "3b", 0, 0, 0.5], ["O", "6c", 0, 0, 0.1106]]}}, "notes_on_the_results": {"notes": ["With a gap as narrow as this crystal's, r²SCAN can put the wrong valley lowest, as it does in Ge.", "Through its 6 O, In shares edges with 6 In. That count leaves out Au.", "Another structure of this formula, one from the Materials Project in space group P6_3/mmc, is level with the crystal, and has nearly the same volume.", "The relaxed crystal is itself among the listed phases, one built by analogy with a form of AgInO₂.", "No moments survive from a start with parallel spins.", "The band gap is indirect, from the zone-boundary point k = (0, 0.5, 1) to Γ. The least direct gap lies at Γ. Here k is in the reciprocal axes of the conventional cell."]}, "run_times": {"relaxation_and_ground_state": ["The learned potential PET-MAD, first guess at the structure, which DFT may not use (4 atoms): 16 s on 4 vCPUs (Intel Xeon).", "r²SCAN single point (4 atoms, 196 k-points, spin-polarised): 7 s on 4 vCPUs (AMD EPYC).", "r²SCAN relaxation (4 atoms, 432 k-points, 4 steps): 7 s on 4 vCPUs (AMD EPYC).", "r²SCAN single point, 5 runs (4 atoms): from 4 s (256 k-points, light settings) to 6 s (256 k-points, spin-polarised, light settings) on 4 vCPUs (AMD EPYC), summing to 27 s.", "r²SCAN single point with band energies, 2 runs (4 atoms, 400 k-points): 5 s (bands at 8 k-points) and 7 s (bands at 214 k-points) on 4 vCPUs (AMD EPYC).", "r²SCAN+SOC single point with band energies (4 atoms, 256 k-points, bands at 10 k-points): 7 s on 4 vCPUs (AMD EPYC).", "Together these used 5.1 vCPU-minutes."]}}